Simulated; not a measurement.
{"formula": "Cu2MgSiSe4", "space_group": "Pmn2_1", "property": "barrier to an ion's migration", "of": {"ion": "Cu", "charge": 1, "mechanism": "vacancy", "path": "the easiest"}, "method": {"name": "HSE06 in a supercell, on paths from nudged elastic bands in the learned potential PET-MAD", "program": "The DFT code, with UPET 0.3.1 and ASE 3.30 for the paths", "known_error": "In our tests on 21 barriers of charged defects in insulators, nearly all of them vacancies, HSE06 missed the measured one by 0.16 eV on average and was too low in 17, where r²SCAN missed by 0.13 eV."}, "notes": ["The barrier is the least energy, above the lowest form of one isolated vacancy, at which the hops that were found join into an endless path. The energy to make the vacancy, its binding to other defects, and zero-point motion are left out.", "The supercell has 64 atoms and repeats every 12.3 Å, with the crystal's lattice held. The vacancy is made by removing Cu⁺, against a uniform background charge, so no polaron goes with it. The lattice is r²SCAN's, and HSE06's own could give another barrier. The potential has no notion of charge, so its own energies may be those of another charge.", "The potential's own figures and the size corrections come from structures that the learned potential PET-MAD relaxed and DFT didn't. The potential was trained on r²SCAN, and has no notion of charge.", "Each energy has its own size correction, for the strain between the defect and its periodic copies, which the potential finds in a cell of 256 atoms.", "HSE06 samples the supercell's whole zone with one special k-point.", "The search follows a limited number of forms and hops, and can miss a lower path.", "Fixed settings of the search for hops, unless a run says otherwise: BFGS relaxes the defect's forms to 0.015 eV/Å or for 150 steps, whichever comes first. Each hop is first relaxed halfway along, in up to 5 of the roomiest ways past the atoms in between. Only hops that may bear on a barrier, and a few more, get a band, by one of those ways. Another way gets one only if its middle lies below that band's top, so a lower way can be missed. A band starts with 5 to 9 images between its ends, and has springs of 1 eV/Å² and the improved tangent. FIRE moves it to 0.3 eV/Å or for 25 steps, and then, with its top image climbing and looser limits for the others, to 0.04 eV/Å or for 80 steps. A band that passes a resting place is split there. A top image that hasn't settled is then moved on its own, by BFGS. A hop is given up if its ends relax to other places, if over 0.12 eV/Å is left on its top image, or if an atom jumps over 2.2 Å between images. In a larger cell BFGS relaxes each form and saddle to 0.01 eV/Å or for 110 steps, with a saddle kept from moving along its band. Any band still running 120 minutes into the search is stopped, and so is any relaxation at 180 minutes.", "Fixed settings of DFT's correction of a hop: it takes up to 10 quasi-Newton steps, which start from the potential's force constants and move no atom over 0.2 Å. They end once the next is predicted to change the energy by under 0.02 eV, or 0.06 after the last that is allowed, and that change is added. A saddle whose first forces reach 0.15 eV/Å (rms) is also tested by a step off it, if any step is left. HSE06 takes its own such steps after the semilocal functional's, from that one's geometry and force constants wherever it has settled the cell.", "The remaining notes are on the crystal's structure and ground state.", "r²SCAN puts Cu's and Ag's filled d levels too high, so such a compound's gap is typically 0.6 to 1.1 eV too narrow, and can close."], "values": {"barrier_eV": 0.8, "path_crosses_the_crystal": "along c", "hops_calculated_in_DFT": [{"between": "two Cu sites", "length_Å": 4.05, "saddle_above_the_lowest_form_eV": 0.8}, {"between": "two Cu sites", "length_Å": 3.94, "direction": "along a", "saddle_above_the_lowest_form_eV": 0.92}, {"between": "two Cu sites", "length_Å": 4.02, "direction": "along a", "saddle_above_the_lowest_form_eV": 0.92}], "neighbours_of_the_moving_ion": {"at_the_limiting_saddle": "2 Se at 2.26 to 2.31 Å, 1 more Se at 2.65 Å and 1 Si at 3.05 Å", "nearest_other_atom_there": "Se at 3.10 Å", "nearest_Se_there_had_they_not_moved": "1.92 to 2.14 Å", "nearest_Se_when_it_is_on_its_lattice_site": "4 at 2.40 to 2.44 Å"}, "size_correction_in_the_barrier_eV": -0.01, "by_the_learned_potential_alone": {"barrier_eV": 0.8, "energies_along_the_limiting_hop_without_size_correction_eV": [0.0, 0.16, 0.37, 0.52, 0.73, 0.82, 0.6, 0.18, 0.0], "limiting_hop_bows_by_Å": 0.8}}, "structure": {"cell": {"a": 7.955, "b": 6.782, "c": 6.514}, "sites": [["Cu", "4b", 0.2474, 0.177, 0], ["Mg", "2a", 0, 0.3461, 0.4889], ["Si", "2a", 0, 0.6764, 0.9913], ["Se", "2a", 0, 0.3533, 0.8868], ["Se", "2a", 0, 0.6967, 0.344], ["Se", "4b", 0.2315, 0.8409, 0.8678]], "relaxed_in": "r²SCAN", "starting_structure": "a measured one from the Crystallography Open Database"}, "ground_state": {"method": "r²SCAN", "program": "dft", "energy_above_hull_meV_per_atom": 14, "magnetic_order": "none"}, "notes_on_the_results": {"notes": ["For comparison, r²SCAN by the DFT code puts the limiting saddle 0.83 eV above the same form of the vacancy, with the same correction for the cell's size, where HSE06 has 0.80. r²SCAN's forces were already small for the vacancy and the saddle, which it left as the potential had relaxed them.", "On the vacancy as the potential had relaxed it, HSE06 found forces of 0.19 eV/Å (rms), and took 1 step, which moved atoms by up to 0.04 Å. On the saddle as the potential had relaxed it, HSE06 found forces of 0.19 eV/Å (rms), and took 1 step, which moved atoms by up to 0.11 Å.", "Of 6 candidate hops, the potential has a finished band for each. With no correction for the cell's size, it has the limiting hop's top at 0.82 eV. The lowest hops that this calculation left to the potential are one of 5.46 Å, with its top at 1.01 eV; one of 5.67 Å, at 1.30 eV; another of 5.67 Å, at 1.31 eV.", "HSE06's barrier was sought only for the easiest path. In the semilocal functional, the easiest path takes 0.83 eV, and joining hops into one network in all three directions takes 1.03 eV, by a calculation that rests partly on structures which only the potential relaxed.", "In the supercell the potential has 0.82 eV for the saddle that limits its own easiest path, and on the same structures, with no atom moved, a second potential, PET-OMat, has 0.79 eV."]}, "run_times": {"this_property": ["HSE06 single point, 12 runs: from 18 s (16 atoms, 8 k-points) to 2.0 min (63 atoms, 1 k-point, charged cell) on 16 vCPUs (AMD EPYC), summing to 18 min.", "r²SCAN single point, 5 runs: from 10 s (16 atoms, 8 k-points) to 48 s (63 atoms, 1 k-point, charged cell) on 4 vCPUs (AMD EPYC), summing to 2.9 min.", "The learned potential PET-MAD, relaxations and nudged elastic bands for a vacancy's hops, then single points of the smaller cell in PET-OMat (63 atoms, at least 6 paths, minima and saddles relaxed again with 255 atoms): 3.4 min on 16 vCPUs (AMD EPYC).", "The learned potential PET-MAD, finite-difference Hessian to precondition DFT's steps, 4 runs (63 atoms): 42 to 46 s each on 4 vCPUs, summing to 2.9 min.", "Together these used 6.0 vCPU-hours."]}}